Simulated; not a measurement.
{"material": "amorphous Hf₇₀Al₁₆Si₈Ba₆ oxide", "family": "amorphous high-κ oxides", "design": {"base": "Hf", "second": "Si", "second_percent": 8, "third": "Al", "third_percent": 16, "fourth": "Ba", "fourth_percent": 6, "nitrogen": 0}, "nominal_atomic_percent": {"Al": 5.59, "Ba": 2.1, "Hf": 24.48, "O": 65.03, "Si": 2.8}, "method": "One cell of this glass, which learned potentials quenched from the melt and DFT then relaxed. One cell's values scatter about the glass's. Springs kept the hot anions from pairing. So fast a quench leaves more disorder than a real glass has, and the composition may really crystallise or unmix. VASP then calculated the cells in r²SCAN+rVV10 at one k-point, without spin. A cell counts as relaxed if no force is over 0.15 eV/Å. A learned potential proposes how the ions follow a strain or a field, and directions in which it slides are pinned. That can leave one cell's modulus a fifth too high. The moduli are Voigt's averages, an upper bound. Neighbours are counted within 1.32 times the cation's usual distance to its three nearest anions, and their means are over the cations. The mean bond length averages each kind of bond's median. The formation energy is from the elements' crystals and molecules, whose runs had their own cutoff and k-meshes, with no correction. The electrons' responses are plain r²SCAN's. The spectrum is of independent electrons on a finer mesh, with the empty bands raised by HSE06's shift. Tauc's line is fitted where α is 30,000 to 200,000 per cm, and no gap is given where it ends well below the cells' lowest transitions. The index is at 633 nm, from ε∞ in a finite field, with that spectrum's dispersion.", "check_against_measurements": {"summary": "Against measurements on dense films and bulk glasses of oxides and oxynitrides, this method's mean error, and its root-mean-square error in a change, were: density 1% low and 5% (45 cases); Young's modulus 18% low and 21% (29 cases); index 1% high and 3% (34 cases); dielectric constant κ 3% low and 37% (76 cases); Tauc gap 13% low and 23% (31 cases, and 1 with no value). Over amorphous materials of all sorts, they were 1% high and 2% for 50 bond lengths, and 1% high and 13% for 53 coordination numbers. No formation energy or thermal conductivity was compared.", "properties": {"density": {"bar": "met", "least_change_taken_as_resolved": "12%"}, "Young's modulus": {"bar": "missed, with an error in a change of 21% (23% among films), against a bar of 11% and 64% for predicting no change", "least_change_taken_as_resolved": "26%"}, "refractive index": {"bar": "missed, with an error in a change of 4.1% among films, against a bar of 3.5% and 19% for predicting no change", "least_change_taken_as_resolved": "7%"}, "dielectric constant κ": {"bar": "missed, with an error in a change of 37% (45% among films), against a bar of 15% and 90% for predicting no change", "least_change_taken_as_resolved": "57%"}, "Tauc gap": {"bar": "missed, with an error in a change of 23%, against a bar of 9% and 39% for predicting no change", "least_change_taken_as_resolved": "26%"}, "mean bond length": {"bar": "missed, with an error in a change of 2.7% among films, against a bar of 2% and 22% for predicting no change", "least_change_taken_as_resolved": "4%"}, "mean coordination number": {"bar": "missed, with an error in a change of 13% (15% among films), against a bar of 10% and 69% for predicting no change", "least_change_taken_as_resolved": "17%"}}}, "atoms_in_the_cell": {"Al": 6, "Ba": 2, "Hf": 25, "O": 67, "Si": 3}, "density_g_per_cm3": 7.951, "youngs_modulus_gpa": 135.054, "mean_coordination": 6.194, "mean_bond_length_angstrom": 2.127, "formation_energy_ev_per_atom": -3.587, "static_dielectric_constant": 17.511, "refractive_index": 1.983, "tauc_gap_ev": 5.552, "bulk_modulus_gpa": 119.774, "shear_modulus_gpa": 51.466, "electronic_dielectric_constant": 3.832, "hse06_gap_between_levels_at_gamma_ev": 5.574, "failures": [], "structure_from_the_learned_potential": {"cubic_cell_side_angstrom": 10.828, "positions_angstrom": {"Al": [[2.057, 8.731, 4.043], [7.715, 3.103, 6.714], [8.418, 0.413, 1.973], [0.181, 0.229, 3.444], [9.333, 8.334, 2.68], [1.036, 9.476, 1.157]], "Ba": [[4.078, 0.578, 10.025], [3.325, 4.49, 6.6]], "Hf": [[0.168, 2.844, 8.45], [0.495, 2.373, 1.349], [10.812, 3.191, 4.586], [1.144, 5.952, 3.458], [1.954, 0.095, 6.853], [9.988, 8.313, 5.655], [3.887, 8.219, 6.669], [5.979, 3.969, 9.033], [1.35, 7.784, 8.885], [6.787, 9.37, 7.79], [7.978, 1.066, 9.491], [6.721, 9.475, 4.653], [8.907, 8.882, 10.405], [6.148, 8.767, 1.477], [9.324, 0.693, 6.24], [7.389, 5.747, 1.203], [9.264, 6.127, 8.211], [3.302, 7.042, 1.118], [5.398, 7.16, 9.625], [5.238, 6.22, 3.836], [10.695, 5.648, 0.528], [3.224, 3.051, 3.161], [8.43, 5.501, 4.617], [5.283, 1.36, 5.986], [2.522, 4.293, 10.323]], "O": [[10.492, 6.766, 2.285], [8.277, 9.642, 6.06], [7.118, 2.724, 10.01], [7.329, 7.268, 8.309], [0.063, 9.515, 9.603], [8.909, 2.065, 7.809], [6.196, 7.855, 6.23], [10.129, 9.121, 1.229], [8.784, 3.616, 5.37], [3.628, 1.089, 7.103], [4.034, 4.881, 3.073], [10.437, 5.291, 4.641], [6.845, 8.535, 10.329], [1.15, 5.961, 9.752], [1.844, 8.214, 0.246], [6.314, 0.336, 8.659], [3.954, 6.768, 5.279], [10.158, 1.368, 10.003], [8.149, 10.721, 0.309], [7.286, 1.657, 2.331], [2.427, 2.917, 1.119], [0.03, 10.134, 6.381], [2.71, 6.977, 7.681], [2.423, 9.437, 8.038], [0.444, 2.104, 6.468], [5.411, 6.705, 1.656], [9.893, 1.267, 4.469], [8.937, 4.776, 0.648], [9.63, 6.991, 10.07], [10.178, 9.491, 3.913], [7.413, 1.397, 5.915], [8.577, 9.956, 8.661], [0.393, 3.671, 10.587], [1.379, 0.244, 0.37], [1.337, 0.92, 8.666], [7.801, 9.784, 2.832], [2.709, 7.45, 3.014], [1.82, 4.192, 4.399], [10.276, 4.539, 7.874], [8.582, 6.652, 6.346], [4.659, 2.096, 2.193], [0.908, 7.572, 4.781], [4.455, 8.506, 0.271], [7.11, 5.239, 3.096], [10.115, 0.836, 2.0], [7.611, 4.799, 7.677], [5.696, 0.373, 4.027], [5.328, 5.892, 7.872], [8.631, 7.558, 4.146], [1.547, 9.91, 2.812], [8.037, 7.644, 1.46], [1.323, 1.769, 3.382], [1.819, 5.518, 1.419], [6.462, 5.499, 5.47], [4.263, 3.37, 9.738], [3.778, 5.985, 10.289], [5.931, 2.986, 7.177], [5.552, 10.128, 6.239], [4.951, 8.668, 8.386], [6.49, 5.514, 10.27], [1.979, 3.588, 8.542], [4.145, 2.532, 4.845], [10.685, 3.789, 2.544], [5.653, 8.277, 3.503], [10.632, 7.547, 7.557], [2.808, 9.549, 5.409], [5.518, 10.657, 1.457]], "Si": [[0.484, 0.217, 9.831], [6.714, 6.336, 6.943], [5.807, 1.052, 2.518]]}}, "structure_relaxed_by_dft": {"cubic_cell_side_angstrom": 10.814, "positions_angstrom": {"Al": [[2.062, 8.718, 4.038], [7.712, 3.094, 6.72], [8.411, 0.407, 1.977], [0.18, 0.222, 3.446], [9.32, 8.309, 2.67], [1.038, 9.459, 1.159]], "Ba": [[4.06, 0.552, 9.987], [3.342, 4.496, 6.591]], "Hf": [[0.168, 2.846, 8.457], [0.488, 2.348, 1.322], [10.787, 3.185, 4.569], [1.159, 5.94, 3.46], [1.936, 0.116, 6.829], [9.974, 8.295, 5.646], [3.884, 8.238, 6.66], [5.971, 3.962, 9.025], [1.357, 7.78, 8.876], [6.792, 9.359, 7.78], [7.967, 1.065, 9.484], [6.722, 9.451, 4.649], [8.899, 8.865, 10.393], [6.137, 8.768, 1.469], [9.316, 0.693, 6.237], [7.359, 5.734, 1.199], [9.258, 6.119, 8.195], [3.302, 7.023, 1.118], [5.385, 7.158, 9.604], [5.221, 6.223, 3.83], [10.683, 5.641, 0.533], [3.205, 3.039, 3.159], [8.405, 5.482, 4.608], [5.279, 1.354, 5.978], [2.522, 4.285, 10.309]], "O": [[10.487, 6.765, 2.287], [8.273, 9.617, 6.06], [7.117, 2.729, 10.01], [7.327, 7.266, 8.299], [0.057, 9.496, 9.591], [8.899, 2.07, 7.819], [6.194, 7.849, 6.218], [10.118, 9.101, 1.225], [8.77, 3.601, 5.371], [3.626, 1.084, 7.099], [3.994, 4.892, 3.076], [10.41, 5.281, 4.616], [6.83, 8.534, 10.302], [1.153, 5.954, 9.741], [1.844, 8.2, 0.241], [6.309, 0.347, 8.637], [3.943, 6.785, 5.276], [10.142, 1.371, 10.025], [8.136, 10.698, 0.316], [7.292, 1.661, 2.331], [2.417, 2.912, 1.116], [0.038, 10.112, 6.347], [2.728, 6.975, 7.69], [2.411, 9.433, 8.021], [0.44, 2.078, 6.458], [5.399, 6.696, 1.642], [9.868, 1.259, 4.454], [8.921, 4.776, 0.656], [9.611, 6.972, 10.052], [10.157, 9.469, 3.903], [7.411, 1.382, 5.925], [8.58, 9.961, 8.648], [0.388, 3.668, 10.56], [1.379, 0.244, 0.374], [1.313, 0.916, 8.647], [7.79, 9.763, 2.825], [2.725, 7.447, 3.01], [1.81, 4.183, 4.404], [10.271, 4.533, 7.848], [8.56, 6.633, 6.332], [4.674, 2.135, 2.194], [0.915, 7.558, 4.777], [4.446, 8.5, 0.272], [7.085, 5.242, 3.097], [10.106, 0.818, 2.0], [7.61, 4.785, 7.673], [5.705, 0.382, 4.029], [5.33, 5.885, 7.862], [8.606, 7.541, 4.137], [1.543, 9.893, 2.81], [8.022, 7.633, 1.447], [1.324, 1.759, 3.386], [1.816, 5.51, 1.418], [6.437, 5.49, 5.464], [4.258, 3.358, 9.726], [3.774, 5.971, 10.272], [5.926, 2.982, 7.168], [5.542, 10.108, 6.231], [4.947, 8.67, 8.372], [6.482, 5.514, 10.245], [1.981, 3.579, 8.524], [4.135, 2.527, 4.841], [10.67, 3.77, 2.531], [5.646, 8.266, 3.491], [10.619, 7.537, 7.541], [2.796, 9.557, 5.397], [5.497, 10.654, 1.469]], "Si": [[0.477, 0.214, 9.824], [6.715, 6.331, 6.928], [5.803, 1.07, 2.519]]}}, "run_times": ["melt and quench on the learned potential PET-MAD-S 1.6 (with VASP's single points, to correct its pressure), 6 runs (97 to 103 atoms): 7,712 to 9,700 s each on 4 vCPUs (AMD EPYC).", "r²SCAN+rVV10 relaxation in VASP, 6 runs (97 to 103 atoms): 252 to 819 s each on 16 vCPUs (AMD EPYC, Intel Xeon).", "r²SCAN response to a field in VASP, 4 runs (100 to 103 atoms): 930 to 2,330 s each on 16 vCPUs (AMD EPYC, Intel Xeon).", "r²SCAN+rVV10 force constants in VASP, 4 runs (100 to 103 atoms): 620 to 1,050 s each on 16 vCPUs (AMD EPYC, Intel Xeon).", "r²SCAN+rVV10 elastic constants in VASP, 6 runs (97 to 103 atoms): 810 to 1,367 s each on 16 vCPUs (AMD EPYC, Intel Xeon).", "HSE06 levels in VASP, 4 runs (100 to 103 atoms): 206 to 249 s each on 16 vCPUs (Intel Xeon).", "r²SCAN optical spectrum in VASP, 4 runs (100 to 103 atoms): 601 to 921 s each on 16 vCPUs (Intel Xeon)."]}